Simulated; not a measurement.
{"formula": "Rb2Sm2US6", "space_group": "C2/m", "property": "Bader charges", "method": {"name": "r²SCAN+rVV10, with Bader's analysis of the density", "program": "Our DFT code (and our DFT code for the ground state's spin–orbit coupling)", "known_error": "In our tests on ten compounds of lanthanides with 4f in the core, our DFT code's charge on the lanthanide was 0.03 to 0.08 e higher than VASP's, and no other element's differed by more."}, "notes": ["A Bader charge is not an oxidation state: in a salt it's usually smaller, and in an alloy it also counts how the atoms share the space.", "Our own script averages the atoms' charges, and gives any maximum of the density on a bond between two like atoms of a non-metal or metalloid to those atoms.", "The values leave out spin–orbit coupling.", "The remaining notes are on the crystal's structure and ground state.", "Sm is calculated as trivalent, with its 4f electrons held in the core, so their moment and levels are left out. Its PAW file is pslibrary's, regenerated with an added f projector that was set by agreement with VASP.", "Sm's empty 4f level may really lie below the conduction band, and narrow the gap.", "A partly filled 5f shell has several states in r²SCAN, and a calculation can end in one that is up to 0.1 eV per atom above the lowest, with another gap and another ranking of the magnetic orders.", "The ground state's moments on uranium are the spins alone, without the orbital moments that spin–orbit coupling brings. The real moments on uranium, and their order, may be quite different, or they may vanish.", "r²SCAN puts the filled 5f levels of uranium too high and the empty ones too low, so the real gap may be much wider than r²SCAN's.", "r²SCAN+rVV10 can choose the wrong magnetic order, or give one to a crystal that really has none."], "caution": "The crystal's structure or ground state is in some doubt; see the notes after the results.", "structure": {"cell": {"a": 7.071, "b": 12.243, "c": 8.091, "beta": 107.27}, "sites": [["Rb", "4g", 0, 0.1693, 0], ["Sm", "4h", 0, 0.3336, 0.5], ["U", "2c", 0, 0, 0.5], ["S", "4i", 0.2575, 0, 0.3096], ["S", "8j", 0.2262, 0.1635, 0.691]], "relaxed_in": "r²SCAN+rVV10", "starting_structure": "a calculated one from the Alexandria database"}, "values": {"mean_charges_e": {"Rb": 0.82, "Sm": 1.95, "U": 2.14, "S": -1.28}, "mean_basin_volumes_Å3": {"Rb": 28.7, "Sm": 17.9, "U": 19.7, "S": 34.2}}, "ground_state": {"method": "r²SCAN+rVV10", "program": "Our DFT code, and our DFT code for spin–orbit coupling", "energy_above_hull_meV_per_atom": 15, "magnetic_order_without_4f_moments": "antiferromagnetic"}, "notes_on_the_results": {"notes": ["The basins leave out 5% of the cell, where the density is under 0.001 electrons per bohr³.", "The remaining notes are on the crystal's structure and ground state.", "In its magnetic order, a distortion strains the crystal by up to 0.3%, which is averaged out in the structure that is given.", "The earlier builds can't add it with PAW files that hold 4f electrons in the core. The runs started from the ground state's moments, but not from its filling of the f orbitals, and may have ended in another. The two runs' gaps are 0.82 eV with the coupling and 0.92 eV without it, and the gap that is given adds that change to the ground state's own. The run with the coupling was started afresh, and also from the state without it. The starts ended within 0.1 meV per atom of each other, and the first is given. The spins' common axis was held where it started, and another may be lower in energy."]}, "run_times": {"this_property": ["Our DFT code, r²SCAN+rVV10 single point with Bader charges (22 atoms, 72 k-points, spin-polarised): 18 min on 16 vCPUs (Intel Xeon)."]}}